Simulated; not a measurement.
{"formula": "AgBi2InSe5", "space_group": "Cmc2_1", "property": "orbital make-up of the electronic states", "method": {"name": "r²SCAN+rVV10, with Löwdin's projections of the states", "program": "our DFT code", "known_error": "In our tests on 61 crystals, our DFT code and VASP agreed within 0.05 eV on a centre and 1 point on a share nine times in ten, but another choice of orbitals often changes a share by 10 to 60% of itself, and typically moves a centre by 0.1 eV, or by 0.3 for an early metal's d and 0.7 for a metal's p."}, "notes": ["Our DFT code projects the states on free atoms' orbitals, made orthogonal by Löwdin's method, and our own script averages over energy, so counts and shares are approximate.", "A shell's centre is the mean energy of the middle 80% of its filled states, over all its element's atoms, and its marks are the means around their 10% and 90% points. Its count includes its share of the bonds, so a formally empty shell has one too.", "Energies are from the valence-band top, and states are counted down to −12 eV, or −17 for Bi 6s, Bi 6p, In 5s, In 5p and Se 4p. A shell may have gaps between its marks, so its centre is a mean and needn't be a level. Weight in a distant band can pull a mark far out, and the centre too.", "The shares of the highest filled and the lowest empty state are means over any states that are degenerate with them. Those within 0.3 eV can differ, since a flatter band nearby can outweigh that state.", "The rest of the states lies in shells that aren't named, such as most elements' outer s, or in no orbital, as between the atoms. Most metals' empty p shells aren't projected on, so their neighbours' counts and shares take in part of that weight.", "These states are calculated without spin–orbit coupling, which would split Bi 6p, In 5p and Se 4p, and could mix or swap the make-up of the band edges.", "The remaining notes are on the crystal's structure and ground state.", "The ground state's band edges weren't searched for again with spin–orbit coupling, so its gap with that may be too wide. The ground state's two gaps alone don't show whether spin–orbit coupling has inverted the bands.", "r²SCAN+rVV10 puts Cu's and Ag's filled d levels too high, so such a compound's gap is typically 0.6 to 1.1 eV too narrow, and can close.", "With spin–orbit coupling a gap in r²SCAN+rVV10 is usually too narrow, unless the bands are inverted, so it needn't be nearer the real one than the gap without."], "values": {"filled_shells": {"Ag 4d": {"electrons_per_atom": 9.8, "centre_eV": -3.6, "lower_mark_eV": -4.6, "upper_mark_eV": -1.7}, "Bi 6s": {"electrons_per_atom": 1.9, "centre_eV": -10.84, "lower_mark_eV": -14.1, "upper_mark_eV": -5.2}, "Bi 6p": {"electrons_per_atom": 2.3, "centre_eV": null, "lower_mark_eV": null, "upper_mark_eV": -1.8}, "In 5s": {"electrons_per_atom": 1.0, "centre_eV": -6.19, "lower_mark_eV": -12.3, "upper_mark_eV": -3.4}, "In 5p": {"electrons_per_atom": 1.6, "centre_eV": null, "lower_mark_eV": null, "upper_mark_eV": -1.8}, "Se 4p": {"electrons_per_atom": 4.6, "centre_eV": -2.72, "lower_mark_eV": -5.3, "upper_mark_eV": -0.9}}, "shares_within_0.3_eV_of_the_valence_band_top_percent": {"Se 4p": 77, "Ag 4d": 18, "Bi 6p": 2, "the rest": 2}, "shares_within_0.3_eV_of_the_conduction_band_bottom_percent": {"Se 4p": 32, "Bi 6p": 31, "In 5s": 20, "In 5p": 4, "Bi 6s": 1, "Ag 4d": 1, "the rest": 12}, "shares_of_the_highest_filled_state_percent": {"Se 4p": 80, "Ag 4d": 18, "Bi 6p": 1, "the rest": 1}, "shares_of_the_lowest_empty_state_percent": {"Se 4p": 28, "In 5s": 27, "Bi 6p": 20, "In 5p": 1, "Bi 6s": 1, "Ag 4d": 1, "the rest": 22}}, "structure": {"cell": {"a": 4.071, "b": 18.286, "c": 13.137}, "sites": [["Ag", "4a", 0, 0.015, 0], ["Bi", "4a", 0, 0.3462, 0.2749], ["Bi", "4a", 0, 0.4066, 0.7305], ["In", "4a", 0, 0.2965, 0.9818], ["Se", "4a", 0, 0.0082, 0.6953], ["Se", "4a", 0, 0.1469, 0.9242], ["Se", "4a", 0, 0.2026, 0.3248], ["Se", "4a", 0, 0.2227, 0.6145], ["Se", "4a", 0, 0.4387, 0.9327]], "relaxed_in": "r²SCAN+rVV10", "starting_structure": "a calculated one from the Alexandria database"}, "ground_state": {"method": "r²SCAN+rVV10", "program": "our DFT code", "energy_above_hull_meV_per_atom": 56, "magnetic_order": "none"}, "notes_on_the_results": {"notes": ["Part of Bi 6p lies far down, among the s bands, which pull its lower mark down to −10.6 eV, and can pull its centre too, which comes out at −4.04 eV, so neither is given as a value.", "Part of In 5p lies far down, among the s bands, which pull its lower mark down to −13.7 eV, and can pull its centre too, which comes out at −6.24 eV, so neither is given as a value."]}, "run_times": {"this_property": ["Our DFT code, r²SCAN+rVV10 single point with density of states (18 atoms, 192 k-points, 980-point k-mesh for the density of states): 2.9 min on 16 vCPUs (AMD EPYC)."]}}